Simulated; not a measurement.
{"formula": "Na3AuH4", "space_group": "Pmn2_1", "property": "effective masses", "method": {"name": "r²SCAN without spin–orbit coupling or phonons, as the bare bands' conductivity masses, averaged over each edge's carriers at 300 K", "program": "The DFT code and BoltzTraP2 26.3.1", "known_error": "In our tests against HSE06 with spin–orbit coupling, r²SCAN's mean masses were 8% off for the electrons of 12 semiconductors and 13% off for the holes of nine, which were mostly too light."}, "notes": ["A carrier's mass is the harmonic mean over directions.", "The distance to the next band is the least at one k-point, among the states within 0.1 eV of the edge.", "Spin–orbit coupling on its heavy atoms can change the masses markedly.", "Coordinates of k are in the reciprocal axes of the conventional cell.", "The remaining notes are on the crystal's structure and ground state.", "The gap in r²SCAN is typically 20 to 30% too narrow, by our tests."], "structure": {"cell": {"a": 6.82, "b": 6.103, "c": 5.599}, "sites": [["Na", "2a", 0, 0.0955, 0], ["Na", "4b", 0.2411, 0.3334, 0.4936], ["Au", "2a", 0, 0.7921, 0.4804], ["H", "2a", 0, 0.0821, 0.4195], ["H", "2a", 0, 0.7799, 0.7979], ["H", "4b", 0.228, 0.6973, 0.3984]], "relaxed_in": "r²SCAN", "starting_structure": "a calculated one from the Alexandria database"}, "values": {"electron_mass_mₑ": 0.6, "electron_masses_by_direction_mₑ": {"along a": 0.43, "along b": 0.63, "along c": 0.92}, "electron_density_of_states_mass_mₑ": 0.94, "effective_density_of_conduction_states_at_300_K_per_cm3": 2.3e+19, "conduction_bottom_at": "near k = (0, 0.15, 0)", "distance_to_the_next_conduction_band_eV": 0.44, "hole_mass_mₑ": 0.86, "hole_masses_by_direction_mₑ": {"along c": 0.34, "along a": 3.3, "along b": 4.2}, "hole_density_of_states_mass_mₑ": 1.7, "effective_density_of_valence_states_at_300_K_per_cm3": 5.4e+19, "valence_top_at": "Γ", "distance_to_the_next_valence_band_eV": 0.3}, "ground_state": {"method": "r²SCAN", "program": "dft", "energy_above_hull_meV_per_atom": 39, "magnetic_order": "none"}, "run_times": {"this_property": ["r²SCAN single point with band energies, 6 runs (16 atoms, 48 k-points): from 9 s (bands at 248 k-points) to 40 s (bands at 320 k-points) on 16 vCPUs, summing to 91 s.", "r²SCAN single point with band energies (16 atoms, 48 k-points, bands at 1 k-point): 22 s on 4 vCPUs (Intel Xeon).", "BoltzTraP2, band interpolation and Boltzmann transport (16 atoms, 4 bands, 732 irreducible k-points): 28 s on 4 vCPUs (AMD EPYC).", "Together these used 28 vCPU-minutes."]}}